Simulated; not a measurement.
{"formula": "V3Ru2", "space_group": "P4/mmm", "property": "phonon-limited electrical resistivity", "method": {"name": "An attempt at harmonic phonons and their coupling to the electrons by linear response in r²SCAN, without spin–orbit coupling, and then at the Boltzmann equation, whose result our own script scales to the converged plasma energy", "program": "dft", "known_error": "In our tests it gave 0.35 to 1.6 times the measured resistivities of 37 compounds, and typically 0.85 times."}, "notes": ["Its metals are perfectly ordered here, and a real alloy of them may not be. The resistivity is the ordered model's. Scattering by disorder is left out, and can far outweigh the phonons', so the disordered alloy's may be many times higher.", "The remaining notes are on the crystal's structure and ground state.", "r²SCAN can give a metal moments that are too large, or that the real one lacks, and can choose the wrong order."], "caution": "Some of these results are doubtful; see the notes after them.", "values": {"resistivity_300K_microohm_cm": null}, "structure": {"cell": {"a": 2.975, "c": 15.033}, "sites": [["V", "1a", 0, 0, 0], ["V", "1d", 0.5, 0.5, 0.5], ["V", "2g", 0, 0, 0.2019], ["V", "2g", 0, 0, 0.4038], ["Ru", "2h", 0.5, 0.5, 0.0996], ["Ru", "2h", 0.5, 0.5, 0.3014]], "relaxed_in": "r²SCAN", "starting_structure": "a calculated one, made by putting other elements into a structure from the Materials Project or the Crystallography Open Database and relaxing it with the learned potential PET-OMat"}, "ground_state": {"method": "r²SCAN", "program": "dft", "energy_above_hull_meV_per_atom": 39, "magnetic_order": "antiferromagnetic"}, "notes_on_the_results": {"notes": ["No value is given. The ground state has moments, which a run in PBEsol didn't keep, and this calculation is of the crystal without them.", "The run's numbers follow all the same. They may be far off.", "The DFT code relaxed the crystal again in r²SCAN, where its volume is 0.4% smaller. Linear response gave its harmonic phonons and their coupling to the electrons, on a mesh that stands for a supercell 12 Å wide. The electrons' smearing of 0.4 eV, with which the phonons were calculated, can hide a weak charge-density wave. For the sums over the Fermi surface, the phonons and their coupling were interpolated onto a much denser mesh.", "By the Boltzmann equation, phonons give a perfect crystal 107 μΩ cm at 300 K, as the inverse of its mean conductivity. It is 89.8 in the plane of a and b, and 172 along c.", "Carriers, in r²SCAN: a plasma energy of 4.00 eV, 1.02 states per eV per atom at the Fermi level, and a root mean square speed of 0.28 × 10⁶ m/s. The plasma energy is a root mean square over directions. It is 4.47 in the plane of a and b, and 2.85 along c.", "Scattering: λ = 1.91, and λ_tr = 1.76 with each collision counted by how much it turns the current. Half of λ_tr comes from phonons under 11.9 meV. The lifetime, by Drude's formula, is 2.86 fs.", "In μΩ cm, the resistivity is 1207 λ_tr over the square of the plasma energy in eV, times 0.97 for how fully 300 K excites the phonons, and times 0.83 for the rest: the current favours the states that scatter least, and the bands change within kT of the Fermi level. With only the temperature and the phonons' excitation changed, as in Ziman's formula, it rises by 0.354% per K at 300 K, and falls to 19.6 μΩ cm at 77 K, where that formula errs high. Half of the resistivity at 77 K comes from phonons under 10.0 meV.", "The mean free path, weighted by the current, is 1.92 nm. That is so short that a real crystal's resistivity would begin to saturate, below this value. A square wire 8 nm wide along a, the best of three directions at right angles, would have 104 μΩ cm, if its walls scatter every electron diffusely. Wires in other directions may differ: in our two tests on cubic metals, they gave up to 7% more in NiAl, and about twice as much in ReO₃.", "By Drude's formula, the resistivity is scaled from the plasma energy on the Fermi surface's mesh to the converged one. The mean free path isn't scaled, and its change with the mesh isn't given. With an eighth of the points on the mesh for the Fermi surface, the resistivity comes out 1% lower, and the wire's differs by 1%. The full mesh's density of states is within 3% of the converged one. The phonons' own mesh wasn't refined. At q = (0, 0, 0.5), q = (0.5, 0, 0.5) and q = (0.5, 0.5, 0.5) in the reciprocal axes of the cell that is given, where a distortion would double the primitive cell, the phonons are merely interpolated, so an instability there could be missed.", "Its λ is over 1.3, and one so large is often overstated. In our test, three compounds with one got about two to four times the λ that measurements give. The resistivity rises with λ. Spin fluctuations are left out, and if they are strong here they would add to the resistivity."]}, "run_times": {"this_property": ["r²SCAN single point, 2 runs (10 atoms): 8 s (64 k-points) and 24 s (676 k-points) on 4 vCPUs (Intel Xeon).", "r²SCAN relaxation (10 atoms, 324 k-points, 5 steps): 11 s on 16 vCPUs (Intel Xeon).", "r²SCAN DFPT electron–phonon coupling with its ground state, Boltzmann resistivity and Eliashberg equations (10 atoms, 432 k-points, 16-point q-mesh, 8,192-point fine k- and q-mesh): 28 min on 60 vCPUs (Intel Xeon).", "Together these used 28 vCPU-hours."]}}